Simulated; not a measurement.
{"formula": "MoFeRh14", "space_group": "P4/mmm", "property": "magnetic ground state among collinear orders", "method": {"name": "r²SCAN", "program": "dft", "known_error": "On metals of V to Ni other than oxides and halides in our tests, it told rightly whether a magnet has a net moment or is an antiferromagnet in 82 of 96, made strong magnets' net moments 14% too large on average, and gave moments to 13 of 22 that have no magnetic order. Its competing phases and elements may have used any of our builds. Put on one zero, their energies agreed within 0.13 meV per atom in nine of ten, but about one magnetic run in fifty ended in another state."}, "notes": ["The moments are spins alone, and a site's is that within a sphere whose radius is about 0.4 of its atom's shortest bond.", "A label such as Rh2 counts that element's sites, in the structure's order.", "r²SCAN puts the magnetic metals Cr, Fe and Co too low in energy beside many of their compounds, so one that has been made can seem unstable, most of all where that element is among its competing phases.", "Plain r²SCAN's moments in the antiferromagnetic metals that we tested were about right where the measured ones are large, but 1 to 2 μB too high where those are about 2 μB or less. Plain r²SCAN also gives moments, small or large, to many metals that have no magnetic order."], "caution": "Some of these results are doubtful; see the notes after them.", "structure": {"cell": {"a": 5.383, "c": 7.589}, "sites": [["Mo", "1a", 0, 0, 0], ["Fe", "1c", 0.5, 0.5, 0], ["Rh", "1b", 0, 0, 0.5], ["Rh", "1d", 0.5, 0.5, 0.5], ["Rh", "2e", 0, 0.5, 0.5], ["Rh", "2f", 0, 0.5, 0], ["Rh", "8r", 0.25, 0.25, 0.2474]], "relaxed_in": "r²SCAN", "starting_structure": "a calculated one from the Alexandria database"}, "values": {"magnetic_order": "antiferromagnetic", "kind_of_order_is_decided_in_this_method": true, "net_moment_μB_per_formula_unit": 0.0, "site_moments_μB": {"Fe": [3.38, -3.38], "Rh2": [0.03, -0.03], "Rh5": [0.04, -0.04]}, "list_of_orders": [{"order": "the ground state's order (spins opposed in all of the Fe–Fe pairs at 5.39 Å and none at 7.59 Å)", "energy_meV_per_magnetic_atom": -44}, {"order": "spins opposed in half of the Fe–Fe pairs at 5.39 Å and all at 7.59 Å", "energy_meV_per_magnetic_atom": -7.2}, {"order": "parallel spins on Fe with Rh1 opposed", "energy_meV_per_magnetic_atom": 0}, {"order": "spins opposed in all of the Fe–Fe pairs at 5.39 Å and all at 7.59 Å", "energy_meV_per_magnetic_atom": 17.1}]}, "ground_state": {"method": "r²SCAN", "program": "dft", "energy_above_hull_meV_per_atom": 28}, "notes_on_the_results": {"notes": ["By their coarse meshes of k-points, the list's energies can be several meV off.", "Spins are opposed in all of the Fe–Fe pairs at 5.38 Å and in none at 7.59 Å. The spins form alternating (110) layers, 3.8 Å apart.", "This is the lowest state found from eight collinear starts. The list's distances and energies, per Fe, are from rougher runs with fewer k-points, on the structure relaxed from parallel spins. With the two compared states relaxed and with the full k-points, this state lies 48 meV per Fe below the state whose large Fe spins are parallel. The list leaves out further states, from +34 up."]}}